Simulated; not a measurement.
{"formula": "Zn8Se7S", "space_group": "F-43m", "property": "a calculation that gave no result", "of": {"calculation": "a search for hops corrected by DFT", "settings": {"ion": "S", "by": "interstitial", "charge": 0, "directions": 1}}, "method": {"name": "a search for hops corrected by DFT, for the crystal as relaxed in r²SCAN", "program": "UPET 0.3.1, and the DFT code"}, "notes": ["The remaining notes are on the crystal's structure and ground state.", "The gap in r²SCAN is typically 20 to 30% too narrow, by our tests."], "structure": {"cell": {"a": 11.264}, "sites": [["Zn", "16e", 0.1252, 0.1252, 0.1252], ["Zn", "16e", 0.6216, 0.6216, 0.6216], ["Se", "4a", 0, 0, 0], ["Se", "24g", 0.5006, 0.25, 0.25], ["S", "4b", 0.5, 0.5, 0.5]], "relaxed_in": "r²SCAN", "starting_structure": "an ordered model of a disordered alloy, made by putting other elements into a structure from the Materials Project or the Crystallography Open Database and relaxing it with the learned potential PET-OMat"}, "ground_state": {"method": "r²SCAN", "program": "dft", "energy_above_hull_meV_per_atom": 5, "magnetic_order": "none"}, "notes_on_the_results": {"notes": ["No barrier is given for interstitial S in a neutral cell, since one candidate hop's saddle wasn't reached or wasn't sought, and the learned potential's rough energy halfway along it leaves open that this hop gives a lower path. The search ran in the learned potential PET-MAD, in a supercell of 64 atoms that repeats every 11.3 Å, with the crystal's lattice held. The supercell is neutral, but its interstitial may pass charge to the crystal's bands, and a real one may be charged. As the potential relaxes it, without DFT, the interstitial can rest in several forms. Form A is a pair of S atoms 2.05 Å apart that share one S site. Form B, which is 0.36 eV higher, is at (0.04, 0.66, 0.78), with 1 Se at 2.21 Å and 2 Zn at 2.26 to 2.33 Å (1 atom of Se has moved 1.1 Å). Form C, which is 0.37 eV higher, is at (0.16, 0.05, 0.78), with 1 Se at 2.22 Å and 2 Zn at 2.24 to 2.38 Å (1 atom of Se has moved 1.1 Å). Form D, which is 0.53 eV higher, is at (0.03, 0.41, 0.55), with 1 Se at 2.22 Å and 2 Zn at 2.24 to 2.37 Å (1 atom of Se has moved 1.1 Å). Energies are counted from the interstitial's lowest form, and the potential's values, with the same correction for the cell's size, are in brackets. Those, and the lengths of the hops, come from structures that the potential relaxed and DFT didn't. The interstitial's hops calculated in r²SCAN are one from form A to form B, in which 2 atoms move together, by 2.28 and 1.06 Å, with its saddle at 0.50 eV (0.57); one from form B to form C, of 1.27 Å, at 0.51 eV (0.50); one from form B to form B, of 1.99 Å along ⟨110⟩, at 0.60 eV (0.60); one from form C to form C, of 1.09 Å along ⟨110⟩, at 0.79 eV (0.58). For the lowest interstitial, the saddle at 0.60 eV and the saddle at 0.50 eV, DFT's energy is that of a structure which the potential relaxed and DFT didn't. The potential's own energies, on structures that it relaxed and DFT didn't, give 0.58 eV. Taken as they stand, DFT's give a path along ⟨110⟩ at 0.60 eV, which includes +0.04 eV for the cell's size, from structures that the potential relaxed and DFT didn't. That figure fails a check, so it may be far off, and doesn't count as a value. For such a defect a potential can be much farther from DFT than for a simple ion in a salt. In the supercell the potential has 0.54 eV for the saddle that limits its own easiest path, and on the same structures, with no atom moved, a second potential, PET-OMat, has 0.53 eV."]}, "run_times": {"this_calculation": ["The learned potential PET-MAD, relaxations and nudged elastic bands for an interstitial's hops (65 atoms, at least 17 paths, minima and saddles relaxed again with 257 atoms): 34 min on 16 vCPUs (AMD EPYC).", "The learned potential PET-MAD, finite-difference Hessian to precondition DFT's steps, 5 runs (65 atoms): 41 to 45 s each on 4 vCPUs (AMD EPYC), summing to 3.6 min.", "r²SCAN single point, 8 runs (65 atoms, 1 k-point, spin-polarised): 16 to 28 s each on 16 vCPUs (AMD EPYC), summing to 2.8 min.", "Together these used 10 vCPU-hours."]}}